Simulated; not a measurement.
{"material": "amorphous Ta₁₆Zr₁₅La₅Te₆₄ oxide", "family": "optical oxide films and glasses", "design": {"base": "Te", "second": "Zr", "second_percent": 15, "third": "Ta", "third_percent": 16, "fourth": "La", "fourth_percent": 5}, "nominal_atomic_percent": {"La": 1.64, "O": 67.27, "Ta": 5.24, "Te": 20.95, "Zr": 4.91}, "method": "One cell of this glass, which learned potentials quenched from the melt and DFT then relaxed. One cell's values scatter about the glass's. Springs kept the hot anions from pairing. So fast a quench leaves more disorder than a real glass has, and the composition may really crystallise or unmix. VASP then calculated the cells in r²SCAN+rVV10 at one k-point, without spin. A learned potential proposes how the ions follow a strain or a field, and directions in which it slides are pinned. That can leave one cell's modulus a fifth too high. The moduli are Voigt's averages, an upper bound. Neighbours are counted within 1.32 times the cation's usual distance to its three nearest anions, and their means are over the cations. The mean bond length averages each kind of bond's median. The formation energy is from the elements' crystals and molecules, with no correction. The electrons' responses are plain r²SCAN's. The spectrum is of independent electrons on a finer mesh, with the empty bands raised by HSE06's shift. Tauc's line is fitted where α is 30,000 to 200,000 per cm, and no gap is given where it ends well below the cells' lowest transitions. The index is at 633 nm, from ε∞ in a finite field, with that spectrum's dispersion.", "check_against_measurements": {"summary": "Against measurements on dense films and bulk glasses of oxides and oxynitrides, this method's mean error, and its root-mean-square error in a change, were: density 1% low and 5% (45 cases); Young's modulus 18% low and 21% (29 cases); index 1% high and 3% (34 cases); dielectric constant κ 3% low and 37% (76 cases); Tauc gap 13% low and 23% (31 cases, and 1 with no value). Over amorphous materials of all sorts, they were 1% high and 2% for 50 bond lengths, and 1% high and 13% for 53 coordination numbers. No formation energy or thermal conductivity was compared.", "properties": {"density": {"bar": "met", "least_change_taken_as_resolved": "12%"}, "Young's modulus": {"bar": "missed, with an error in a change of 21% (23% among films), against a bar of 11% and 64% for predicting no change", "least_change_taken_as_resolved": "26%"}, "refractive index": {"bar": "missed, with an error in a change of 4.1% among films, against a bar of 3.5% and 19% for predicting no change", "least_change_taken_as_resolved": "7%"}, "dielectric constant κ": {"bar": "missed, with an error in a change of 37% (45% among films), against a bar of 15% and 90% for predicting no change", "least_change_taken_as_resolved": "57%"}, "Tauc gap": {"bar": "missed, with an error in a change of 23%, against a bar of 9% and 39% for predicting no change", "least_change_taken_as_resolved": "26%"}, "mean bond length": {"bar": "missed, with an error in a change of 2.7% among films, against a bar of 2% and 22% for predicting no change", "least_change_taken_as_resolved": "4%"}, "mean coordination number": {"bar": "missed, with an error in a change of 13% (15% among films), against a bar of 10% and 69% for predicting no change", "least_change_taken_as_resolved": "17%"}}}, "atoms_in_the_cell": {"La": 2, "O": 68, "Ta": 6, "Te": 21, "Zr": 4}, "density_g_per_cm3": 5.874, "youngs_modulus_gpa": 50.814, "mean_coordination": 4.606, "mean_bond_length_angstrom": 2.035, "formation_energy_ev_per_atom": -1.948, "bulk_modulus_gpa": 35.848, "shear_modulus_gpa": 20.104, "failures": [], "structure_from_the_learned_potential": {"cubic_cell_side_angstrom": 11.633, "positions_angstrom": {"La": [[1.701, 8.885, 0.407], [10.992, 4.002, 6.443]], "O": [[0.059, 10.201, 4.257], [9.434, 3.645, 11.122], [9.549, 5.537, 0.976], [11.023, 8.381, 6.817], [2.861, 10.082, 5.117], [8.248, 3.988, 5.0], [2.959, 2.117, 8.555], [6.815, 9.203, 1.039], [4.203, 7.496, 1.048], [3.117, 4.148, 6.389], [7.308, 9.309, 9.915], [5.045, 0.52, 8.008], [0.131, 2.247, 2.338], [0.691, 7.904, 2.649], [9.147, 10.256, 8.034], [11.602, 5.039, 2.349], [7.023, 9.259, 6.083], [9.325, 3.076, 8.155], [6.113, 0.274, 5.39], [6.479, 3.023, 3.466], [9.257, 11.173, 4.813], [11.602, 7.019, 0.501], [2.441, 9.483, 2.722], [3.181, 3.983, 10.393], [10.26, 1.991, 5.132], [4.773, 5.992, 10.572], [4.729, 4.738, 3.67], [7.357, 5.547, 2.629], [9.606, 8.458, 1.229], [1.797, 1.318, 10.63], [2.127, 0.541, 2.28], [0.971, 5.934, 6.071], [8.059, 8.82, 3.46], [9.489, 7.729, 10.199], [3.706, 6.531, 5.996], [7.094, 3.219, 9.604], [0.556, 3.782, 11.298], [4.989, 4.192, 0.972], [7.551, 1.815, 0.343], [3.104, 8.258, 10.325], [2.647, 6.176, 8.362], [0.575, 3.556, 8.387], [3.673, 10.502, 0.72], [2.75, 10.841, 9.173], [3.696, 2.023, 3.997], [0.049, 10.514, 11.545], [7.54, 0.435, 9.592], [2.761, 3.403, 2.138], [5.594, 9.584, 3.51], [5.089, 1.414, 1.632], [10.369, 0.834, 9.326], [9.115, 3.159, 2.469], [7.41, 0.109, 2.606], [5.673, 7.103, 7.543], [0.541, 7.576, 9.729], [6.488, 6.817, 4.764], [10.686, 6.12, 8.129], [10.258, 1.397, 0.273], [4.543, 9.537, 7.423], [7.078, 2.164, 6.98], [1.211, 3.615, 4.674], [9.742, 6.031, 5.657], [8.928, 10.659, 11.595], [7.374, 6.869, 0.174], [1.828, 9.06, 7.383], [1.04, 0.973, 4.734], [5.824, 4.512, 6.142], [11.419, 11.496, 7.018]], "Ta": [[1.669, 2.177, 3.331], [1.55, 3.08, 9.868], [4.592, 3.026, 2.692], [8.356, 8.679, 11.575], [6.483, 4.946, 4.464], [11.016, 0.204, 5.223]], "Te": [[8.374, 2.361, 3.981], [2.972, 10.538, 7.089], [9.526, 7.264, 7.007], [3.639, 11.061, 2.507], [7.604, 3.808, 7.918], [10.835, 6.398, 10.403], [6.583, 0.35, 0.919], [2.376, 5.202, 4.967], [7.254, 10.584, 8.536], [1.446, 8.922, 4.3], [5.368, 8.224, 6.025], [7.68, 5.084, 0.826], [6.482, 8.122, 2.665], [5.29, 1.579, 6.463], [10.742, 6.745, 2.302], [4.238, 5.44, 7.533], [10.408, 11.306, 1.016], [4.816, 7.918, 10.939], [10.849, 10.805, 8.736], [3.529, 0.814, 9.794], [3.561, 5.153, 0.232]], "Zr": [[1.097, 7.253, 7.763], [8.832, 1.998, 10.273], [7.398, 10.508, 4.433], [10.733, 3.534, 1.123]]}}, "structure_relaxed_by_dft": {"cubic_cell_side_angstrom": 11.582, "positions_angstrom": {"La": [[1.619, 8.86, 0.412], [10.948, 3.98, 6.388]], "O": [[0.076, 10.13, 4.225], [9.389, 3.67, 11.082], [9.487, 5.518, 0.997], [11.007, 8.324, 6.636], [2.858, 10.026, 5.113], [8.218, 3.928, 5.001], [2.939, 2.04, 8.58], [6.725, 9.129, 1.018], [4.211, 7.422, 1.055], [3.106, 4.125, 6.34], [7.222, 9.34, 9.863], [5.093, 0.483, 8.014], [0.1, 2.194, 2.343], [0.695, 7.853, 2.626], [9.22, 10.207, 8.149], [11.551, 5.044, 2.353], [7.012, 9.202, 6.051], [9.293, 3.071, 8.087], [6.079, 0.254, 5.371], [6.462, 3.0, 3.443], [9.225, 11.1, 4.802], [11.507, 6.987, 0.481], [2.444, 9.437, 2.714], [3.152, 4.009, 10.332], [10.218, 1.963, 5.077], [4.746, 6.001, 10.524], [4.714, 4.719, 3.671], [7.317, 5.526, 2.617], [9.553, 8.457, 1.204], [1.818, 1.294, 10.685], [2.107, 0.507, 2.235], [0.977, 5.896, 6.031], [7.998, 8.758, 3.418], [9.385, 7.665, 10.138], [3.698, 6.487, 5.957], [7.068, 3.274, 9.52], [0.561, 3.739, 11.272], [4.925, 4.186, 0.955], [7.51, 1.861, 0.316], [3.023, 8.166, 10.344], [2.641, 6.188, 8.314], [0.589, 3.595, 8.365], [3.671, 10.428, 0.703], [2.702, 10.787, 9.168], [3.697, 1.966, 3.951], [11.555, 10.485, 11.487], [7.536, 0.476, 9.557], [2.724, 3.398, 2.154], [5.548, 9.557, 3.476], [5.083, 1.409, 1.589], [10.41, 0.923, 9.278], [9.084, 3.131, 2.5], [7.403, 0.117, 2.541], [5.648, 7.04, 7.512], [0.483, 7.566, 9.674], [6.487, 6.766, 4.808], [10.616, 6.137, 8.053], [10.177, 1.392, 0.284], [4.519, 9.461, 7.429], [7.055, 2.134, 6.96], [1.219, 3.582, 4.644], [9.694, 5.987, 5.567], [8.834, 10.636, 11.557], [7.323, 6.829, 0.159], [1.8, 9.053, 7.373], [1.066, 0.942, 4.733], [5.805, 4.44, 6.141], [11.41, 11.466, 7.015]], "Ta": [[1.668, 2.146, 3.306], [1.553, 3.057, 9.832], [4.586, 3.013, 2.665], [8.292, 8.642, 11.497], [6.477, 4.912, 4.455], [10.989, 0.172, 5.208]], "Te": [[8.344, 2.307, 3.983], [2.982, 10.49, 7.08], [9.495, 7.257, 6.878], [3.628, 11.004, 2.484], [7.582, 3.814, 7.828], [10.754, 6.366, 10.333], [6.572, 0.376, 0.86], [2.377, 5.174, 4.925], [7.295, 10.594, 8.475], [1.47, 8.869, 4.289], [5.365, 8.173, 6.009], [7.637, 5.056, 0.815], [6.41, 8.079, 2.64], [5.276, 1.538, 6.473], [10.684, 6.735, 2.302], [4.212, 5.408, 7.497], [10.303, 11.267, 1.036], [4.764, 7.919, 10.898], [10.916, 10.829, 8.764], [3.498, 0.763, 9.855], [3.524, 5.183, 0.22]], "Zr": [[1.075, 7.232, 7.708], [8.817, 2.034, 10.193], [7.363, 10.458, 4.389], [10.681, 3.522, 1.147]]}}, "run_times": ["melt and quench on the learned potential PET-MAD-S 1.6, 6 runs (98 to 104 atoms): 3,683 to 5,602 s each on 4 vCPUs (Intel Xeon).", "r²SCAN+rVV10 relaxation in VASP, 6 runs (98 to 104 atoms): 401 to 1,350 s each on 16 vCPUs (AMD EPYC, Intel Xeon).", "r²SCAN response to a field in VASP, 4 runs (98 to 104 atoms): 2,039 to 3,734 s each on 16 vCPUs (AMD EPYC, Intel Xeon).", "r²SCAN+rVV10 force constants in VASP, 4 runs (98 to 104 atoms): 480 to 799 s each on 16 vCPUs (AMD EPYC, Intel Xeon).", "r²SCAN+rVV10 elastic constants in VASP, 6 runs (98 to 104 atoms): 810 to 1,613 s each on 16 vCPUs (AMD EPYC, Intel Xeon).", "HSE06 levels in VASP, 4 runs (98 to 104 atoms): 232 to 400 s each on 16 vCPUs (AMD EPYC, Intel Xeon).", "r²SCAN optical spectrum in VASP, 4 runs (98 to 104 atoms): 537 to 852 s each on 16 vCPUs (Intel Xeon)."]}